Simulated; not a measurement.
{"formula": "Ba2P2TeO9", "space_group": "P-1", "property": "electric field gradients and quadrupole couplings", "method": {"name": "r²SCAN", "program": "dft", "known_error": "In our tests on 74 crystals, 83 quadrupole couplings of various elements lay typically 10% from the measured ones, and within 25% four times in five, though small ones can be far off."}, "notes": ["The gradients are for atoms at rest. Vzz is the tensor's principal value of largest size. A coupling is the size of eQVzz/h, for the isotope's tabulated quadrupole moment Q (Stone, IAEA, INDC(NDS)-0833, 2021). A site's number counts its element's sites in the structure's order.", "Spin–orbit coupling is left out, which can move the gradients at and beside Te. In our tests it moved some heavy elements' by next to nothing, and Bi's in Bi₂Se₃ by over half.", "The remaining notes are on the crystal's structure and ground state.", "The gap in r²SCAN is typically 20 to 30% too narrow, by our tests."], "values": {"sites": {"Ba1": {"Vzz_1e21_V_per_m2": -4.97, "asymmetry": 0.22, "isotope": "137Ba", "quadrupole_coupling_size_MHz": 28.4, "highest_NQR_line_MHz": 14.3}, "Ba2": {"Vzz_1e21_V_per_m2": 5.88, "asymmetry": 0.43, "isotope": "137Ba", "quadrupole_coupling_size_MHz": 33.5, "highest_NQR_line_MHz": 17.3}, "P1": {"Vzz_1e21_V_per_m2": 4.32, "asymmetry": 0.23}, "P2": {"Vzz_1e21_V_per_m2": -3.76, "asymmetry": 0.79}, "Te": {"Vzz_1e21_V_per_m2": -53.1, "asymmetry": 0.1}, "O1": {"Vzz_1e21_V_per_m2": 7.86, "asymmetry": 0.23, "Vzz_axis": "towards a neighbouring P", "isotope": "17O", "quadrupole_coupling_size_MHz": 4.87, "highest_NQR_line_MHz": 1.44}, "O2": {"Vzz_1e21_V_per_m2": 7.87, "asymmetry": 0.08, "Vzz_axis": "towards a neighbouring P", "isotope": "17O", "quadrupole_coupling_size_MHz": 4.87, "highest_NQR_line_MHz": 1.46}, "O3": {"Vzz_1e21_V_per_m2": 7.42, "asymmetry": 0.07, "Vzz_axis": "towards a neighbouring P", "isotope": "17O", "quadrupole_coupling_size_MHz": 4.6, "highest_NQR_line_MHz": 1.38}, "O4": {"Vzz_1e21_V_per_m2": 10.7, "asymmetry": 0.43, "Vzz_axis": "at 23° to its shortest bond (to P)", "isotope": "17O", "quadrupole_coupling_size_MHz": 6.64, "highest_NQR_line_MHz": 1.93}, "O5": {"Vzz_1e21_V_per_m2": 7.82, "asymmetry": 0.07, "Vzz_axis": "towards a neighbouring P", "isotope": "17O", "quadrupole_coupling_size_MHz": 4.84, "highest_NQR_line_MHz": 1.45}, "O6": {"Vzz_1e21_V_per_m2": 7.7, "asymmetry": 0.23, "Vzz_axis": "towards a neighbouring P", "isotope": "17O", "quadrupole_coupling_size_MHz": 4.77, "highest_NQR_line_MHz": 1.42}, "O7": {"Vzz_1e21_V_per_m2": 11.8, "asymmetry": 0.55, "Vzz_axis": "at 19° to its shortest bond (to Te)", "isotope": "17O", "quadrupole_coupling_size_MHz": 7.28, "highest_NQR_line_MHz": 2.07}, "O8": {"Vzz_1e21_V_per_m2": 10.2, "asymmetry": 0.38, "Vzz_axis": "at 14° to its shortest bond (to P)", "isotope": "17O", "quadrupole_coupling_size_MHz": 6.29, "highest_NQR_line_MHz": 1.84}, "O9": {"Vzz_1e21_V_per_m2": 10.1, "asymmetry": 0.67, "Vzz_axis": "at 28° to its shortest bond (to P)", "isotope": "17O", "quadrupole_coupling_size_MHz": 6.24, "highest_NQR_line_MHz": 1.75}}}, "structure": {"cell": {"a": 6.955, "b": 7.407, "c": 8.934, "alpha": 76.84, "beta": 80.1, "gamma": 75.66}, "sites": [["Ba", "2i", 0.1027, 0.3834, 0.2434], ["Ba", "2i", 0.3673, 0.8052, 0.4173], ["P", "2i", 0.1381, 0.1213, 0.6463], ["P", "2i", 0.3775, 0.5193, 0.8172], ["Te", "2i", 0.3525, 0.8883, 0.9555], ["O", "2i", 0.0366, 0.7083, 0.3494], ["O", "2i", 0.0687, 0.9352, 0.6745], ["O", "2i", 0.199, 0.5261, 0.94], ["O", "2i", 0.2767, 0.1104, 0.7763], ["O", "2i", 0.2799, 0.149, 0.4942], ["O", "2i", 0.3302, 0.5211, 0.6568], ["O", "2i", 0.3792, 0.0726, 0.0998], ["O", "2i", 0.4476, 0.6544, 0.1439], ["O", "2i", 0.4688, 0.6999, 0.8051]], "relaxed_in": "r²SCAN", "starting_structure": "a calculated one from the Materials Project"}, "ground_state": {"method": "r²SCAN", "program": "dft", "energy_above_hull_meV_per_atom": 0, "magnetic_order": "none"}, "notes_on_the_results": {"notes": ["By Löwdin's projections, O4's p orbital along the axis of Vzz holds 1.50 electrons, and the two across it 1.79 each on average; O7's p orbital along the axis of Vzz holds 1.45 electrons, and the two across it 1.77 each on average; O8's p orbital along the axis of Vzz holds 1.52 electrons, and the two across it 1.79 each on average. These counts move charge from anions to cations, so they compare only between sites with like neighbours, and to about 0.03 electron. In our tests such counts followed large changes of a gradient, but not always those of about 10%."]}, "run_times": {"this_property": ["r²SCAN single point with electric field gradients (28 atoms, 100 k-points): 18 s on 16 vCPUs (AMD EPYC).", "r²SCAN single point (28 atoms, 100 k-points): 19 s on 16 vCPUs (AMD EPYC).", "Together these used 9.9 vCPU-minutes."]}}